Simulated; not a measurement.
{"formula": "MgPd6In5", "space_group": "Cmmm", "property": "plasma frequency and Fermi velocity", "method": {"name": "r²SCAN", "program": "The DFT code and BoltzTraP2 26.3.1", "known_error": "In our tests on 28 metals, its plasma frequencies missed the measured ones by 13% in the median and were mostly too high, most of all in the magnets Fe and FeSn, at 1.7 and 2.6 times the measured."}, "notes": ["BoltzTraP2 interpolated the bands from 5597 irreducible k-points. The sums over the Fermi surface are at 300 K, without spin–orbit coupling. The plasma frequency is Drude's, unscreened. All electrons are taken to have one mean free path λ, which isn't calculated. Correlations that make electrons heavier are left out."], "values": {"plasma_frequency_eV": 7.06, "rms_fermi_velocity_1e5_m_per_s": 10.2, "resistivity_times_mean_free_path_1e-16_ohm_m2": 10.3, "lowest_plasma_frequency_eV": 6.98, "highest_plasma_frequency_eV": 7.15, "resistivity_times_mean_free_path_along_best_axis_1e-16_ohm_m2": 9.99, "resistivity_times_mean_free_path_along_worst_axis_1e-16_ohm_m2": 10.7}, "structure": {"cell": {"a": 4.598, "b": 13.793, "c": 6.499}, "sites": [["Mg", "2a", 0, 0, 0], ["Pd", "4l", 0, 0.5, 0.2521], ["Pd", "8n", 0, 0.1671, 0.2483], ["In", "2d", 0, 0, 0.5], ["In", "4i", 0, 0.337, 0], ["In", "4j", 0, 0.3336, 0.5]], "relaxed_in": "r²SCAN", "starting_structure": "a calculated one from the Alexandria database"}, "ground_state": {"method": "r²SCAN", "program": "dft", "energy_above_hull_meV_per_atom": 1, "magnetic_order": "none"}, "notes_on_the_results": {"notes": ["The plasma frequency is 7.15 eV along a, 7.05 along c and 6.98 along b, with a root mean square of 7.06. On their own k-mesh, these sums have 0.32 states per eV and atom at the Fermi level.", "The resistivity times λ is 9.99 × 10⁻¹⁶ Ω m² along a, 10.3 along c and 10.7 along b, with a harmonic mean of 10.3.", "The remaining notes are on the crystal's structure and ground state.", "The crystal's relaxation began in space group P2/m with 12 atoms in the primitive cell, and ended within 0.03 Å of the higher symmetry of space group Cmmm."]}, "run_times": {"this_property": ["r²SCAN single point with band energies, 15 runs (12 atoms, 216 k-points): from 15 s (bands at 108 k-points) to 36 s (bands at 932 k-points) on 16 vCPUs, summing to 6.9 min.", "BoltzTraP2, band interpolation and Boltzmann transport, 4 runs (12 atoms, 8 bands): from 11 s (108 irreducible k-points) to 29 s (2,072 irreducible k-points) on 4 vCPUs (AMD EPYC), summing to 65 s.", "BoltzTraP2, band interpolation and Boltzmann transport (12 atoms, 8 bands, 5,597 irreducible k-points): 90 s on 32 vCPUs (AMD EPYC).", "Together these used 2.7 vCPU-hours."]}}